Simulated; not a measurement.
{"formula": "Ca2Cu3Ga2", "space_group": "C2/m", "property": "optical response and colour of a metal", "method": {"name": "r²SCAN", "program": "dft", "known_error": "In our tests on 21 metals, its reflectance near 633 nm missed the measured one by 4 percentage points in the median, but by 19 to 28 in copper, TiN and AuAl₂, and in an earlier test by 38 in VN."}, "notes": ["The spectrum is that of independent particles, without local fields or spin–orbit coupling. The free electrons' damping isn't calculated, but taken as 0.1 eV. The transitions between bands are smeared by 0.1 eV, and their lifetimes, which would smooth peaks and dips, are left out.", "A reflectance is a flat surface's at normal incidence, and the colour is that of its mirror reflection in daylight. They and ε are means over polarisations. The film is free-standing and has that mean ε, and the sunlight is AM1.5G. The sphere is far smaller than the wavelength, and a value for a range is a mean over photon energy.", "r²SCAN puts the filled d bands of Cu too high, so any transitions from them begin too low, in a true metal by some tenths of an eV.", "The lowest plasmon is taken as the first energy at which ε₁ rises through zero with an ε₂ under 2, or under 5 if that zero is sharp. The strongest peak of energy loss can lie far higher. Over 8 eV ε₁ often grazes zero, so the plasmon can be many eV wide, and another zero could have counted. Its energy hasn't been tested against measurement."], "values": {"unscreened_plasma_energy_of_free_electrons_eV": 4.15, "least_unscreened_plasma_energy_over_polarisations_eV": 2.59, "polarisation_of_plasmon_and_onset": "in the direction in which the crystal conducts best", "lowest_plasmon_eV": 12.15, "interband_onset_eV": null, "reflectance_percent": {"450 nm": 50, "550 nm": 58, "633 nm": 61, "650 nm": 62}, "permittivity_at_633_nm": {"ε1": -7.4, "ε2": 12}, "interband_ε2": {"0.5 eV": 73, "0.75 eV": 51, "1 eV": 47, "1.25 eV": 28, "1.5 eV": 18, "2 eV": 12, "3 eV": 7.3, "5 eV": 5.4}, "plasmonic_quality_−ε1/ε2_at_633_nm": 0.62, "colour_CIELAB": {"L*": 81, "a*": 1, "b*": 7, "C*": 7}, "sunlight_absorbed_by_an_opaque_piece_percent": 36, "daylight_through_a_10_nm_film_percent": 36, "width_of_hyperbolic_range_eV": 0.0, "absorption_of_a_small_sphere_in_water_um2_per_um3": {"400 to 700 nm": 25, "700 to 1350 nm": 4.8}, "mean_interband_ε2_from_800_to_2500_nm": 42}, "structure": {"cell": {"a": 10.761, "b": 4.028, "c": 6.909, "beta": 117.77}, "sites": [["Ca", "4i", 0.3662, 0, 0.2432], ["Cu", "2a", 0, 0, 0], ["Cu", "4i", 0.1535, 0, 0.4194], ["Ga", "4i", 0.361, 0, 0.7894]], "relaxed_in": "r²SCAN", "starting_structure": "a calculated one from the Alexandria database"}, "ground_state": {"method": "r²SCAN", "program": "dft", "energy_above_hull_meV_per_atom": 61, "magnetic_order": "none"}, "notes_on_the_results": {"notes": ["The free electrons' plasma energy is 4.15 eV (5.5 along b, 3.8 at 51° from c and 2.6 at 23° from a). The plasmon is given for light polarised in the direction in which the crystal conducts best. That polarisation's ε₁ first rises through zero at 3.92 eV, but with an ε₂ of 5.5 that is too damped to count as a plasmon. The lowest zero that is sharp, or has little loss, is the plasmon at 12.15 eV.", "Up to 8 eV, the mean ε₂ of the transitions between bands has a local peak of 73 at 0.5 eV. For light polarised in the direction in which the crystal conducts best, the ε₂ of the transitions between bands is already over 1 at 0.3 eV, the lowest energy that is looked at, so no onset is given. A clear window, in which it stays under 1 just above the plasmon, is looked for only where the plasmon lies under 5 eV.", "At 633 nm, by axis, ε is −12 + 11i along b, −11 + 13i at 43° from c and 0.38 + 13i at 15° from a. Depending on the polarisation, the reflectance runs from 46 to 71%, a contrast of 26 points by the unrounded values.", "The absorption of a small sphere of it in water has no strong, clear peak between 0.5 and 5 eV, but rises to 84 μm² per μm³ by 5 eV. The sphere's plasmon needs ε₁ near −3.5 and a small ε₂.", "From 2.92 eV to 5.64 eV, ε₁ is negative for one polarisation and positive for another, and that is the widest of several such stretches. But to count as hyperbolic it has to be larger in size than ε₂ in both, and no such range is 0.05 eV wide. Within that stretch it comes nearest at 3.44 eV, where ε is −3.2 + 7.5i nearly perpendicular to the ab plane and 2.1 + 6.8i at 6° from a."]}, "run_times": {"this_property": ["r²SCAN single point with independent-particle optics (7 atoms, 480 k-points, 240-point k-mesh for the optics, 103 bands, k·p interpolation between the k-points): 1.7 min on 4 vCPUs (AMD EPYC)."]}}